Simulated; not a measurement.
{"formula": "CaCuN", "space_group": "P4_2/mmc", "property": "point defect", "of": {"defect": "Cu on Ca's site"}, "method": {"name": "DD-RSH-CAM supercell at one k-point, with the atoms held where r²SCAN left them after a search in PBEsol, and corrected for its size", "program": "VASP 6.6.1, with our DFT code for the band gap and the permittivities, and pydefect 0.10.1 for the correction"}, "notes": ["Those differ slightly, which adds to the error of any difference between the runs, and can by itself fail a check.", "Charges from +1 to −3 were calculated, in a supercell of 48 atoms whose images lie 10.0 Å apart. There, at one mean-value k-point, away from Γ, VASP relaxed 15 defect structures with PBEsol, and then, with r²SCAN, the best at each charge that the defect held. A relaxation stops, often at its first step in the second functional, once it is predicted to gain under 4 meV more in the first or 8 meV in the second, and that gain is counted. One that runs out of steps may have up to 50 meV left. The size correction (after Kumagai and Oba) uses a static permittivity of 12.2 to 17.6 by axis, from our DFT code's perturbation theory with r²SCAN. That functional gives this crystal a direct gap of only 0.51 eV, so the permittivity is a rough one, from a coarse k-mesh that avoids the points of high symmetry.", "Where Cu has a partly filled d or f shell, its levels are less sure, since its structures and spins come from semilocal functionals, and a hybrid too can misplace such a shell.", "Only the nearest neighbours are listed, so longer bonds may be left out."], "caution": "Some of these results are doubtful; see the notes after them.", "structure": {"cell": {"a": 3.667, "c": 6.755}, "sites": [["Ca", "2e", 0, 0, 0.25], ["Cu", "2b", 0.5, 0.5, 0], ["N", "2c", 0, 0.5, 0]], "relaxed_in": "r²SCAN", "starting_structure": "a calculated one from the Alexandria database"}, "values": {"host_band_gap_eV": 1.89, "stable_charges": [0, -1], "transition_levels": [{"charges": "0/-1", "above_valence_band_eV": 0.9, "below_conduction_band_eV": 0.99}]}, "ground_state": {"method": "r²SCAN", "program": "our DFT code", "energy_above_hull_meV_per_atom": 0, "magnetic_order": "none"}, "notes_on_the_results": {"notes": ["VASP then ran DD-RSH-CAM on three of the defect's structures and on the perfect cell, with the atoms held. Those are the states that were stable in r²SCAN or might become so, with any other spin that lay lowest in PBEsol but that neither of the two could hold, and the hybrid hasn't tested any other charge. The valence-band top is the perfect cell's highest level, moved by r²SCAN's step from its k-point to the true top, and the gap of 1.9 eV is DD-RSH-CAM's by our DFT code. DD-RSH-CAM's share of exact exchange falls from 100% at short range to 10% at long range, which is the inverse of the crystal's electronic permittivity, and is half way between at 0.4 Å. In our tests DD-RSH-CAM gives Cu₂O its measured gap, but makes those of CuCl, CuBr and CuI 0.5 to 0.8 eV too wide.", "As the Fermi level rises through the gap, the defect's charge goes from 0 to −1. (0/−1) lies 0.90 eV above the valence-band top and 0.99 eV below the conduction-band bottom. No positive state was found to be stable in the gap (though the crossing (+1/0) lies only 0.39 eV inside the valence band).", "Counting from the valence-band top, the study from r²SCAN's energies, in HSE06's gap of 1.4 eV, has (0/−1) shallow, about 0.078 eV from the valence-band top by a hydrogen-like model.", "At a charge of −1, it has 2 N at 2.01 Å, where Ca had 4 N at 2.49 Å (of which 2 N are now 3.20 Å away), and lies 0.8 Å off the site. At a charge of 0, with one unpaired electron and 63% of the atoms' spin on one Cu, it has 2 N at 2.00 Å, where Ca had 4 N at 2.49 Å (of which 2 N are now 3.11 Å away), and lies 0.7 Å off the site.", "At a charge of 0, DD-RSH-CAM leaves a force of 0.9 eV/Å, net of any in the perfect cell, on an atom, so that state might gain up to some tenths of an eV by relaxing.", "The remaining notes are on the crystal's structure and ground state.", "In r²SCAN, a gap as narrow as this crystal's is often half the real one, or less."], "on_the_method": {"known_error": "This sort of defect wasn't checked systematically, but donors' levels deeper than 0.1 eV were 0.4 eV from measured ones on average, and anion vacancies' 0.2 eV."}}, "run_times": {"this_property": ["Our DFT code, r²SCAN DFPT permittivity and Born charges with their ground state (6 atoms, 392 k-points, 1,280-point k-mesh for the density and further k-points of its own for the field's response): 42 s on 4 vCPUs (AMD EPYC 9R45).", "Our DFT code, RPA@r²SCAN dielectric matrix at one q-point with its ground state (6 atoms, 8 k-points, 815 empty bands, 150 eV screening cutoff): 17 s on 4 vCPUs (Intel Xeon).", "Our DFT code, DD-RSH-CAM single point (6 atoms, 216 k-points): 42 s on 16 vCPUs (Intel Xeon).", "Our DFT code, DD-RSH-CAM's screened stand-in single point with band energies (6 atoms, 216 k-points, bands at 2 k-points): 86 s on 16 vCPUs (Intel Xeon).", "Our DFT code, r²SCAN single point (6 atoms, 100 k-points): 5 s on 4 vCPUs (Intel Xeon).", "Our DFT code, HSE06 single point with band energies (6 atoms, 216 k-points, bands at 2 k-points): 54 s on 16 vCPUs (Intel Xeon).", "Our DFT code, r²SCAN single point with band energies (6 atoms, 216 k-points, bands at 4 k-points): 5 s on 4 vCPUs (Intel Xeon).", "Our DFT code, r²SCAN DFPT permittivity and Born charges with their ground state (6 atoms, 108 k-points): 2.1 min on 4 vCPUs (Intel Xeon).", "Our DFT code, r²SCAN DFPT Γ-point phonons with their ground state (6 atoms, 108 k-points): 4.4 min on 4 vCPUs (Intel Xeon).", "pydefect, finite-size charge corrections, 16 runs: 1 to 3 s each on 4 vCPUs, summing to 38 s.", "Its runs, timed or not, include those on the perfect crystal, and the semilocal search for the defect's structures."]}}